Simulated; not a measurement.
{"formula": "AlWO4", "space_group": "C2/m", "property": "orbital make-up of the electronic states", "method": {"name": "r²SCAN+U (U = 3 eV on W), with Löwdin's projections of the states", "program": "our DFT code", "known_error": "In our tests on eleven compounds of Cr to Ni, VASP's U, which acts on other orbitals than our DFT code's, gave the d states 1 to 9 points more of the valence edge, in one made the lowest empty state another band's, and moved the d states' centre up by up to 0.4 eV and the anion's p down by up to 0.6 in the five where those were compared, while another choice of orbitals often changes a share by 10 to 60% of itself."}, "notes": ["Our DFT code projects the states on free atoms' orbitals, made orthogonal by Löwdin's method, and our own script averages over energy, so counts and shares are approximate.", "A shell's centre is the mean energy of the middle 80% of its filled states, over all its element's atoms, and its marks are the means around their 10% and 90% points. Its count includes its share of the bonds, so a formally empty shell has one too.", "What a shell has below the lowest energy that is counted, as in the 2s bands of N, O and F, is left out, so its count can be short.", "Energies are from the valence-band top, and states are counted down to −12 eV. A shell may have gaps between its marks, so its centre is a mean and needn't be a level. Weight in a distant band can pull a mark far out, and the centre too.", "The U lowers the filled states of the shell that it acts on and raises the empty ones, so these figures depend on its size.", "The shares of the highest filled and the lowest empty state are means over any states that are degenerate with them. Those within 0.3 eV can differ, since a flatter band nearby can outweigh that state.", "The rest of the states lies in shells that aren't named, such as most elements' outer s, or in no orbital, as between the atoms. Most metals' empty p shells aren't projected on, so their neighbours' counts and shares take in part of that weight.", "These states are calculated without spin–orbit coupling, which would split W 5d.", "The remaining notes are on the crystal's structure and ground state.", "In our tests on oxides, the gap in r²SCAN with a U missed measured ones by 0.5 eV on average, and was about as often too wide as too narrow."], "caution": "The crystal's structure or ground state is in some doubt; see the notes after the results.", "structure": {"cell": {"a": 9.114, "b": 5.726, "c": 4.562, "beta": 92.34}, "sites": [["Al", "4i", 0.2393, 0, 0.5108], ["W", "4g", 0, 0.2721, 0], ["O", "4i", 0.0973, 0, 0.8007], ["O", "4i", 0.385, 0, 0.2221], ["O", "8j", 0.1506, 0.2544, 0.3027]], "relaxed_in": "r²SCAN+U (U = 3 eV on W)", "starting_structure": "a measured one from the Crystallography Open Database"}, "values": {"filled_shells": {"Al 3p": {"electrons_per_atom": 0.6, "centre_eV": -5.25, "lower_mark_eV": -7.2, "upper_mark_eV": -2.7}, "W 5d": {"electrons_per_atom": 3.3, "centre_eV": -4.23, "lower_mark_eV": -7.2, "upper_mark_eV": -0.1}, "O 2p": {"electrons_per_atom": 5.0, "centre_eV": -3.82, "lower_mark_eV": -6.7, "upper_mark_eV": -1.6}}, "shares_within_0.3_eV_of_the_valence_band_top_percent": {"W 5d": 67, "O 2p": 28, "Al 3p": 1, "the rest": 4}, "shares_within_0.3_eV_of_the_conduction_band_bottom_percent": {"W 5d": 66, "O 2p": 27, "Al 3p": 3, "the rest": 5}, "shares_of_the_highest_filled_state_percent": {"W 5d": 66, "O 2p": 29, "Al 3p": 1, "the rest": 4}, "shares_of_the_lowest_empty_state_percent": {"W 5d": 69, "O 2p": 23, "Al 3p": 7, "the rest": 1}}, "ground_state": {"method": "r²SCAN+U", "program": "our DFT code", "energy_above_hull_meV_per_atom": 0, "magnetic_order": "none"}, "notes_on_the_results": {"notes": ["The remaining notes are on the crystal's structure and ground state.", "Two compounds that might be among its lowest competing phases, W₈O₂₁ (from the Materials Project, space group Pbam, with 116 atoms in its primitive cell) and W₂₅O₇₃ (from the Materials Project, space group P2/c, with 196 atoms in its primitive cell), went uncalculated, so the energy above the hull may be too low."]}, "run_times": {"this_property": ["Our DFT code, r²SCAN+U single point with density of states (12 atoms, 150 k-points, 12×12×12 k-mesh for the density of states): 19 s on 16 vCPUs (AMD EPYC)."]}}